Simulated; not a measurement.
{"material": "amorphous SiO₂/largely crystalline HfO₂ with an oxide layer of 50% In and 50% Ti", "family": "dipole layers between amorphous silica and largely crystalline hafnia", "design": {"dopant": "In", "codopant": "Ti", "share": 50}, "added_cations_1e14_per_cm2": {"In": 3.63, "Ti": 3.63}, "method": "Learned potentials made this structure. NEP89 quenched the two films, and PET-MAD relaxed them, and then, with every mass set to 25 u, melted the middle of the stack at 5000 K, held it at 3200 K for 4.5 ps, cooled it to 1400 K in 9 ps and then to 100 K, and relaxed it. r²SCAN at 500 eV (PAW, Γ point, dipole correction) then relaxed it for up to 12 steps, towards 0.12 eV/Å. Atoms tagged 0 stayed where the potentials put them, and those tagged 2 moved as one body. The undoped stacks' and crystalline oxides' values were calculated beforehand in the DFT code, with the same PAW files. A threshold shift is the vacuum step of a blank, which is the same stack with a layer of HfO₂, less this stack's.", "check_against_measurements": "This method missed its check: for six elements, differences between mean shifts were 0.32 V off, where 0.25 was allowed and predicting no change gives 0.44. That supports a large change's direction, and not its size. The other quantities are unchecked. No measured shift was compared for In. Measured with Ti alone, in other stacks: about +0.25 V for 1 nm of its oxide (Maeng et al., Applied Physics Letters 96, 082905, 2010).", "limits": "There is no silicon channel, gate metal or fixed charge, and the layer was put at the interface by hand. The potentials have no explicit long-range electrostatics. PET-MAD's energies favour large dipoles more than r²SCAN's do, so it probably exaggerates differences between layers. The slab's free faces can set its gap. The melt's height is fixed by an assumed volume for each oxide, which the added thickness mostly repeats.", "note": "This is one small glass. Its step scatters from glass to glass by 0.6 to 1.2 V, depending on the layer, so only the mean of many is a prediction. A state's shares are as the DFT code divides it among the atoms, and another division would give other shares.", "zero_of_the_shifts": "The blank only adds HfO₂ to HfO₂, which should shift nothing, yet its vacuum step lies 0.26 ± 0.05 V from that of the stack with no layer, for an unknown cause. So the zero of these shifts is unsure by about that much, and those from the blank were mostly more negative than the measured ones. This layer's mean shift is negative from the blank and positive from the stack with no layer, so the calculation doesn't show which way it moves a threshold.", "threshold_shift_of_all_cells_V": {"mean": -0.048, "standard_error": 0.059, "cells": 126, "mean_from_the_stack_with_no_layer": 0.223}, "r2SCAN": {"vacuum_step_hafnia_less_silica_eV": -2.126, "slab_gap_eV": 3.397, "highest_filled_state_shares": {"O": 0.96, "Si": 0.03, "Hf": 0.0, "Ti": 0.0, "In": 0.01}, "lowest_empty_state_shares": {"O": 0.21, "Si": 0.0, "Hf": 0.04, "Ti": 0.73, "In": 0.03}, "threshold_shift_V": 1.579, "largest_force_left_eV_per_angstrom": 0.097, "dopants": {"In": {"effective_coordination_number": 4.48, "oxygen_bond_angstrom": 2.122, "share_of_its_oxygens_on_Si": 0.5, "share_of_its_oxygens_on_Hf": 0.56}, "Ti": {"effective_coordination_number": 4.3, "oxygen_bond_angstrom": 1.853, "share_of_its_oxygens_on_Si": 0.53, "share_of_its_oxygens_on_Hf": 0.41}}, "Si_O_Si_bridges": 37, "oxygens_on_one_Si": 22, "O_O_bonds": 0}, "structure_from_the_learned_potentials": {"cell_angstrom": [10.5, 10.5, 29.0], "elements": "O O Si Si O O O O O Si O O O Si Si Si O O Si O Si O O Si O Si O Si O O O O O O O Si Si O Si O Si Si Si O O O Si Si O Si O O O O Si O O Si O O O O O O Si O O O O O Si O Hf O O O O Hf Hf Hf O O O O O Hf O Hf O Hf O O O O Hf Hf O O Hf O O O Hf Hf Hf O O O O Hf O O Hf O O Hf Hf O O O O O O O O Hf O Hf O O O O Hf O O O Hf Hf O Hf O O Hf O O O O Ti In O Ti O Ti O O O O O O Ti In O O O In In", "tags": "0101110001010011111010110011101101100000001000010100000110111011010100112212122211112121211122221212111212221122211211221221111211121221222112121111111111111111111111", "positions_angstrom": [[4.548, 9.423, 6.277], [9.636, 3.612, 9.457], [1.286, 8.733, 8.886], [9.312, 4.728, 10.598], [6.735, 7.322, 11.862], [0.546, 1.063, 12.231], [8.358, 1.677, 8.448], [8.595, 7.397, 7.741], [8.01, 4.345, 7.553], [3.682, 5.41, 9.901], [7.079, 8.586, 5.788], [8.49, 4.169, 11.916], [4.397, 6.359, 8.664], [4.321, 5.8, 7.168], [5.761, 10.472, 10.794], [1.839, 2.043, 12.093], [8.897, 8.382, 10.333], [3.367, 7.131, 15.845], [9.847, 6.372, 15.306], [0.946, 1.65, 8.43], [9.331, 7.288, 9.204], [2.76, 8.645, 8.199], [6.112, 1.203, 9.798], [5.327, 6.557, 12.116], [8.089, 6.135, 5.561], [7.242, 4.876, 6.208], [7.164, 10.098, 11.527], [2.433, 2.355, 9.234], [1.999, 9.385, 13.088], [6.336, 0.711, 5.306], [4.128, 7.62, 12.549], [2.505, 6.086, 10.807], [6.229, 2.314, 7.345], [4.952, 9.272, 10.118], [5.47, 5.565, 13.396], [0.662, 1.818, 6.819], [0.393, 9.435, 6.212], [3.767, 2.085, 8.279], [6.037, 2.273, 5.747], [2.039, 2.406, 6.243], [8.977, 3.139, 8.016], [6.831, 1.205, 8.345], [0.566, 10.233, 13.158], [0.237, 0.528, 5.913], [6.647, 10.227, 7.724], [4.456, 2.57, 5.606], [3.451, 2.866, 6.862], [8.845, 4.317, 13.509], [1.895, 8.942, 5.77], [1.556, 5.244, 11.876], [9.952, 2.892, 6.734], [6.951, 3.549, 5.236], [3.434, 4.455, 7.144], [9.718, 8.455, 5.618], [8.378, 7.651, 6.153], [1.701, 3.627, 12.006], [0.092, 5.422, 11.265], [3.227, 8.516, 6.625], [7.569, 4.018, 14.492], [7.623, 8.824, 14.023], [2.702, 1.648, 13.404], [3.613, 6.975, 6.297], [9.416, 0.411, 19.419], [2.863, 3.97, 9.574], [6.135, 9.835, 6.227], [8.64, 5.93, 9.783], [0.512, 7.299, 9.063], [9.986, 3.293, 14.026], [0.296, 9.447, 7.825], [5.799, 5.492, 6.602], [4.654, 6.269, 16.337], [1.52, 9.39, 10.318], [1.598, 0.178, 22.235], [5.433, 8.932, 21.755], [0.359, 7.645, 15.05], [0.23, 0.182, 23.707], [1.046, 7.226, 20.032], [9.435, 1.928, 23.335], [1.597, 7.178, 22.233], [9.435, 8.926, 23.337], [1.335, 9.02, 18.141], [3.882, 7.221, 20.015], [1.691, 5.474, 18.25], [4.679, 10.224, 14.948], [5.478, 7.181, 23.714], [0.182, 3.178, 15.884], [8.29, 0.178, 23.763], [5.251, 5.462, 19.623], [2.71, 1.928, 21.951], [8.025, 3.766, 18.591], [9.381, 3.605, 20.017], [3.768, 9.084, 18.162], [0.23, 7.181, 23.708], [8.29, 3.679, 23.762], [4.182, 8.927, 23.338], [6.846, 7.178, 22.24], [0.197, 0.104, 14.725], [0.183, 5.434, 21.75], [9.32, 9.153, 15.024], [7.958, 1.928, 21.951], [4.944, 5.475, 10.935], [4.034, 0.204, 20.073], [5.312, 1.908, 19.569], [1.598, 3.678, 22.234], [5.16, 8.906, 19.654], [8.289, 7.177, 23.764], [5.478, 0.18, 23.712], [7.959, 5.429, 21.95], [6.421, 8.97, 17.955], [0.184, 2.008, 19.547], [7.96, 8.928, 21.951], [5.478, 3.68, 23.714], [4.182, 5.428, 23.34], [8.745, 7.281, 16.173], [1.416, 3.623, 20.082], [4.183, 1.927, 23.34], [7.622, 7.097, 17.932], [6.543, 7.19, 19.937], [0.183, 8.933, 21.751], [5.432, 5.433, 21.756], [4.205, 3.718, 19.369], [0.23, 3.68, 23.706], [3.037, 3.679, 23.762], [4.856, 4.724, 15.883], [9.063, 5.733, 18.612], [7.795, 10.496, 18.316], [6.664, 5.25, 18.104], [6.847, 0.177, 22.24], [6.567, 0.078, 20.038], [9.623, 2.765, 17.617], [8.844, 8.554, 18.756], [3.038, 0.178, 23.762], [2.571, 7.326, 18.444], [0.183, 1.933, 21.749], [2.711, 8.929, 21.947], [1.383, 0.204, 20.136], [9.434, 5.428, 23.336], [6.846, 3.679, 22.24], [5.431, 1.934, 21.756], [0.236, 5.28, 19.64], [10.304, 5.09, 16.13], [3.037, 7.178, 23.761], [0.052, 9.114, 19.627], [2.71, 5.429, 21.949], [4.054, 1.502, 17.998], [6.975, 1.935, 18.264], [1.748, 5.824, 13.336], [2.829, 0.205, 18.645], [3.266, 9.076, 11.254], [9.235, 5.878, 13.874], [5.779, 4.153, 14.414], [1.545, 1.634, 18.122], [4.362, 0.994, 13.712], [2.509, 1.614, 10.654], [8.109, 10.162, 16.335], [9.789, 9.219, 12.889], [6.055, 7.106, 16.22], [2.059, 3.357, 16.028], [4.245, 6.126, 17.909], [8.046, 8.629, 11.956], [2.395, 7.558, 14.083], [4.738, 0.381, 12.035], [5.314, 2.477, 13.986], [6.594, 3.701, 20.138], [2.786, 3.455, 17.897], [6.214, 9.097, 15.564]]}, "structure_after_r2SCAN": {"cell_angstrom": [10.5, 10.5, 29.0], "elements": "O O Si Si O O O O O Si O O O Si Si Si O O Si O Si O O Si O Si O Si O O O O O O O Si Si O Si O Si Si Si O O O Si Si O Si O O O O Si O O Si O O O O O O Si O O O O O Si O Hf O O O O Hf Hf Hf O O O O O Hf O Hf O Hf O O O O Hf Hf O O Hf O O O Hf Hf Hf O O O O Hf O O Hf O O Hf Hf O O O O O O O O Hf O Hf O O O O Hf O O O Hf Hf O Hf O O Hf O O O O Ti In O Ti O Ti O O O O O O Ti In O O O In In", "tags": "0101110001010011111010110011101101100000001000010100000110111011010100112212122211112121211122221212111212221122211211221221111211121221222112121111111111111111111111", "positions_angstrom": [[4.548, 9.423, 6.277], [9.665, 3.619, 9.435], [1.286, 8.733, 8.886], [9.36, 4.724, 10.584], [6.805, 7.305, 11.793], [0.631, 1.066, 12.196], [8.358, 1.677, 8.448], [8.595, 7.397, 7.741], [8.01, 4.345, 7.553], [3.703, 5.397, 9.888], [7.079, 8.586, 5.788], [8.534, 4.149, 11.891], [4.397, 6.359, 8.664], [4.321, 5.8, 7.168], [5.811, 10.454, 10.769], [1.928, 2.037, 12.071], [8.928, 8.415, 10.288], [3.553, 7.096, 15.774], [10.06, 6.329, 15.198], [0.946, 1.65, 8.43], [9.341, 7.291, 9.191], [2.76, 8.645, 8.199], [6.121, 1.212, 9.798], [5.418, 6.521, 12.062], [8.089, 6.135, 5.561], [7.242, 4.876, 6.208], [7.21, 10.111, 11.521], [2.436, 2.355, 9.224], [2.122, 9.364, 13.0], [6.336, 0.711, 5.306], [4.224, 7.585, 12.496], [2.545, 6.103, 10.793], [6.229, 2.314, 7.345], [5.035, 9.243, 10.072], [5.606, 5.537, 13.345], [0.662, 1.818, 6.819], [0.393, 9.435, 6.212], [3.767, 2.085, 8.279], [6.037, 2.273, 5.747], [2.039, 2.406, 6.243], [8.977, 3.139, 8.016], [6.831, 1.205, 8.345], [0.69, 10.207, 13.072], [0.237, 0.528, 5.913], [6.647, 10.227, 7.724], [4.456, 2.57, 5.606], [3.451, 2.866, 6.862], [8.961, 4.283, 13.464], [1.895, 8.942, 5.77], [1.618, 5.233, 11.864], [9.952, 2.892, 6.734], [6.951, 3.549, 5.236], [3.434, 4.455, 7.144], [9.718, 8.455, 5.618], [8.378, 7.651, 6.153], [1.796, 3.619, 11.986], [0.15, 5.388, 11.261], [3.227, 8.516, 6.625], [7.712, 3.975, 14.483], [7.737, 8.783, 13.949], [2.791, 1.644, 13.383], [3.613, 6.975, 6.297], [9.716, 0.4, 19.236], [2.864, 3.975, 9.565], [6.135, 9.835, 6.227], [8.676, 5.941, 9.805], [0.512, 7.299, 9.063], [10.124, 3.261, 13.928], [0.296, 9.447, 7.825], [5.799, 5.492, 6.602], [4.873, 6.24, 16.208], [1.543, 9.389, 10.314], [1.878, 0.164, 22.067], [5.713, 8.918, 21.588], [0.548, 7.615, 14.938], [0.509, 0.167, 23.54], [1.321, 7.206, 19.864], [9.715, 1.913, 23.167], [1.877, 7.164, 22.066], [9.715, 8.912, 23.17], [1.57, 8.977, 17.954], [4.14, 7.224, 19.867], [1.978, 5.45, 18.076], [4.803, 10.227, 14.914], [5.758, 7.167, 23.546], [0.43, 3.136, 15.734], [8.57, 0.163, 23.596], [5.522, 5.441, 19.47], [2.99, 1.914, 21.784], [8.312, 3.756, 18.443], [9.664, 3.587, 19.863], [4.025, 9.081, 18.001], [0.51, 7.166, 23.541], [8.569, 3.664, 23.594], [4.462, 8.912, 23.171], [7.126, 7.164, 22.072], [0.365, 0.054, 14.653], [0.462, 5.419, 21.583], [9.469, 9.108, 14.912], [8.238, 1.914, 21.784], [4.981, 5.432, 10.909], [4.314, 0.209, 19.899], [5.601, 1.903, 19.395], [1.877, 3.664, 22.066], [5.407, 8.887, 19.501], [8.569, 7.163, 23.597], [5.758, 0.166, 23.545], [8.238, 5.415, 21.783], [6.661, 8.944, 17.807], [0.476, 1.999, 19.372], [8.24, 8.913, 21.784], [5.758, 3.666, 23.546], [4.462, 5.413, 23.172], [8.959, 7.242, 16.064], [1.698, 3.613, 19.921], [4.463, 1.912, 23.173], [7.872, 7.068, 17.808], [6.81, 7.171, 19.788], [0.463, 8.918, 21.584], [5.712, 5.418, 21.589], [4.478, 3.704, 19.192], [0.509, 3.665, 23.539], [3.317, 3.664, 23.594], [5.001, 4.663, 15.818], [9.329, 5.725, 18.487], [8.068, 10.476, 18.183], [6.936, 5.22, 17.946], [7.127, 0.163, 22.073], [6.844, 0.056, 19.884], [9.918, 2.736, 17.484], [9.092, 8.549, 18.623], [3.318, 0.163, 23.595], [2.83, 7.317, 18.267], [0.462, 1.918, 21.582], [2.991, 8.914, 21.78], [1.672, 0.187, 19.958], [9.714, 5.414, 23.168], [7.126, 3.664, 22.072], [5.711, 1.919, 21.588], [0.521, 5.267, 19.47], [10.517, 5.045, 16.02], [3.317, 7.163, 23.594], [0.324, 9.1, 19.453], [2.99, 5.414, 21.782], [4.366, 1.496, 17.817], [7.26, 1.918, 18.12], [1.848, 5.795, 13.326], [3.116, 0.214, 18.464], [3.329, 9.028, 11.166], [9.367, 5.84, 13.807], [5.924, 4.099, 14.333], [1.852, 1.639, 17.945], [4.453, 0.973, 13.666], [2.575, 1.6, 10.63], [8.306, 10.161, 16.208], [9.898, 9.216, 12.807], [6.261, 7.072, 16.054], [2.306, 3.354, 15.825], [4.538, 6.142, 17.796], [8.096, 8.629, 11.914], [2.552, 7.541, 14.009], [4.763, 0.335, 11.992], [5.46, 2.445, 13.825], [6.872, 3.687, 19.976], [3.1, 3.462, 17.667], [6.361, 9.103, 15.499]]}, "run_times": ["melt and quench of 2 cells with the learned potential PET-MAD, 64 runs (166 atoms): 2,006 to 6,057 s each on 4 vCPUs (AMD EPYC, Intel Xeon).", "r²SCAN relaxation, 127 runs (166 atoms): 87 to 971 s each on 16 vCPUs (AMD EPYC, Intel Xeon).", "HSE06 single point, 4 runs (166 atoms): 554 to 1,938 s each on 16 vCPUs (AMD EPYC, Intel Xeon)."]}